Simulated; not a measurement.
{"material": "amorphous Si₆₄Al₃₆ oxynitride with 10% N", "family": "silicate glasses and oxynitrides", "design": {"base": "Al", "second": "Si", "second_percent": 64, "third": null, "third_percent": 0, "fourth": null, "fourth_percent": 0, "nitrogen": 10}, "nominal_atomic_percent": {"Al": 13.17, "N": 6.34, "O": 57.07, "Si": 23.41}, "method": "The learned potential PET-MAD-S 1.6 cooled 6 melts of about 99 atoms (starting temperature 3600 to 4400 K) at 80 to 97 K/ps, with its pressure corrected to DFT's, to 45% of their starting temperature, and then to 300 K in a few ps. r²SCAN+rVV10 then relaxed each glass's atoms and volume at 0 K. Springs kept the hot anions from pairing. So fast a quench leaves more disorder than a real glass has, and the composition may really crystallise or unmix. VASP then calculated the cells in r²SCAN+rVV10 at one k-point, without spin. A cell counts as relaxed if no force is over 0.15 eV/Å. A learned potential proposes how the ions follow a strain or a field, and directions in which it slides are pinned. That can leave one cell's modulus a fifth too high. The moduli are Voigt's averages, an upper bound. Neighbours are counted within 1.32 times the cation's usual distance to its three nearest anions, and their means are over the cations. The mean bond length averages each kind of bond's median. The formation energy is from the elements' crystals and molecules, whose runs had their own cutoff and k-meshes, with no correction. The electrons' responses are plain r²SCAN's. The spectrum is of independent electrons on a finer mesh, with the empty bands raised by HSE06's shift. Tauc's line is fitted where α is 30,000 to 200,000 per cm, and no gap is given where it ends well below the cells' lowest transitions. The index is at 633 nm, from ε∞ in a finite field, with that spectrum's dispersion.", "check_against_measurements": {"summary": "Against measurements on dense films and bulk glasses of oxides and oxynitrides, this method's mean error, and its root-mean-square error in a change, were: density 1% low and 5% (45 cases); Young's modulus 18% low and 21% (29 cases); index 1% high and 3% (34 cases); dielectric constant κ 3% low and 37% (76 cases); Tauc gap 13% low and 23% (31 cases, and 1 with no value). Over amorphous materials of all sorts, they were 1% high and 2% for 50 bond lengths, and 1% high and 13% for 53 coordination numbers. No formation energy or thermal conductivity was compared.", "properties": {"density": {"bar": "met", "least_change_taken_as_resolved": "12%"}, "Young's modulus": {"bar": "missed, with an error in a change of 21% (23% among films), against a bar of 11% and 64% for predicting no change", "least_change_taken_as_resolved": "26%"}, "refractive index": {"bar": "missed, with an error in a change of 4.1% among films, against a bar of 3.5% and 19% for predicting no change", "least_change_taken_as_resolved": "7%"}, "dielectric constant κ": {"bar": "missed, with an error in a change of 37% (45% among films), against a bar of 15% and 90% for predicting no change", "least_change_taken_as_resolved": "57%"}, "Tauc gap": {"bar": "missed, with an error in a change of 23%, against a bar of 9% and 39% for predicting no change", "least_change_taken_as_resolved": "26%"}, "mean bond length": {"bar": "missed, with an error in a change of 2.7% among films, against a bar of 2% and 22% for predicting no change", "least_change_taken_as_resolved": "4%"}, "mean coordination number": {"bar": "missed, with an error in a change of 13% (15% among films), against a bar of 10% and 69% for predicting no change", "least_change_taken_as_resolved": "17%"}}}, "density_g_per_cm3": {"mean": 2.591, "standard_error": 0.041, "cells": 6}, "youngs_modulus_gpa": {"mean": 104.137, "standard_error": 6.648, "cells": 6}, "refractive_index": {"mean": 1.588, "standard_error": 0.009, "cells": 4}, "static_dielectric_constant": {"mean": 5.582, "standard_error": 0.154, "cells": 4}, "tauc_gap_ev": {"mean": 6.13, "standard_error": 0.085, "cells": 4}, "mean_coordination": {"mean": 4.06, "standard_error": 0.025, "cells": 6}, "mean_bond_length_angstrom": {"mean": 1.693, "standard_error": 0.004, "cells": 6}, "formation_energy_ev_per_atom": {"mean": -2.786, "standard_error": 0.01, "cells": 6}, "reuss_lower_bound_on_youngs_modulus_gpa": 94.94, "neighbours": {"Al": {"N": {"number": 0.5, "median_distance_angstrom": 1.85}, "O": {"number": 3.667, "median_distance_angstrom": 1.786}}, "N": {"Al": {"number": 1.026, "median_distance_angstrom": 1.85}, "Si": {"number": 2.0, "median_distance_angstrom": 1.709}}, "O": {"Al": {"number": 0.841, "median_distance_angstrom": 1.786}, "Si": {"number": 1.424, "median_distance_angstrom": 1.623}}, "Si": {"N": {"number": 0.543, "median_distance_angstrom": 1.709}, "O": {"number": 3.457, "median_distance_angstrom": 1.623}}}, "spectrum": {"note": "Near and below the gap it includes the defect states that so fast a quench leaves.", "photon_energy_ev": [5.1, 5.6, 6.1, 6.6, 7.1, 7.6, 8.1, 8.6, 9.1], "epsilon_2": [0.006, 0.016, 0.042, 0.088, 0.187, 0.334, 0.568, 0.837, 1.107]}, "notes_on_the_results": {"remarks": ["HSE06's highest filled and lowest empty levels at Γ, which may be a defect's, lie 4.58, 4.79, 5.45, 4.68 eV apart in the cells. It puts the six levels on each side of the gap 1.04 eV further apart, on average, than r²SCAN does.", "Tauc's line is fitted to the cells' mean r²SCAN spectrum of independent electrons, raised by that much, where α is 30,000 to 200,000 cm⁻¹. α first reaches 10,000 cm⁻¹ at 6.30 eV and 100,000 cm⁻¹ at 7.90 eV.", "The cells' own indices are 1.583, 1.603, 1.600, 1.565, and those cells' mean density is 2.581 g/cm³."]}, "run_times": ["melt and quench on the learned potential PET-MAD-S 1.6 (with VASP's single points, to correct its pressure), 6 runs (96 to 101 atoms): 5,903 to 10,333 s each on 4 vCPUs (AMD EPYC).", "r²SCAN+rVV10 relaxation in VASP, 6 runs (96 to 101 atoms): 230 to 440 s each on 16 vCPUs (AMD EPYC, Intel Xeon).", "r²SCAN response to a field in VASP, 4 runs (96 to 101 atoms): 594 to 1,672 s each on 16 vCPUs (AMD EPYC, Intel Xeon).", "r²SCAN+rVV10 force constants in VASP, 4 runs (96 to 101 atoms): 362 to 1,010 s each on 16 vCPUs (AMD EPYC, Intel Xeon).", "r²SCAN+rVV10 elastic constants in VASP, 6 runs (96 to 101 atoms): 547 to 1,157 s each on 16 vCPUs (AMD EPYC, Intel Xeon).", "HSE06 levels in VASP, 4 runs (96 to 101 atoms): 84 to 161 s each on 16 vCPUs (AMD EPYC, Intel Xeon).", "r²SCAN optical spectrum in VASP, 4 runs (96 to 101 atoms): 323 to 688 s each on 16 vCPUs (AMD EPYC, Intel Xeon)."]}